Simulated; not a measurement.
{"formula": "TaNiIr", "space_group": "Cmcm", "property": "orbital make-up of the electronic states", "method": {"name": "r²SCAN, with Löwdin's projections of the states", "program": "our DFT code", "known_error": "In our tests on 61 crystals, our DFT code and VASP agreed within 0.05 eV on a centre and 1 point on a share nine times in ten, but another choice of orbitals often changes a share by 10 to 60% of itself, and typically moves a centre by 0.1 eV, or by 0.3 for an early metal's d and 0.7 for a metal's p."}, "notes": ["Our DFT code projects the states on free atoms' orbitals, made orthogonal by Löwdin's method, and our own script averages over energy, so counts and shares are approximate.", "A shell's centre is the mean energy of the middle 80% of its filled states, over all its element's atoms, and its marks are the means around their 10% and 90% points. Its count includes its share of the bonds, so a formally empty shell has one too.", "Energies are from the Fermi level, and states are counted down to −12 eV, or −17 for Ta 5d. A shell may have gaps between its marks, so its centre is a mean and needn't be a level. Weight in a distant band can pull a mark far out, and the centre too.", "Densities of states are of both spins, and are converged to about 5%, except beside narrow peaks and in dips. Those at the Fermi level are averaged over about 0.1 eV, so beside a steep edge they take in its tail.", "The rest of the states lies in shells that aren't named, such as most elements' outer s, or in no orbital, as between the atoms. Most metals' empty p shells aren't projected on, so their neighbours' counts and shares take in part of that weight.", "These states are calculated without spin–orbit coupling, which would split Ir 5d and Ta 5d."], "structure": {"cell": {"a": 4.196, "b": 8.645, "c": 4.864}, "sites": [["Ta", "4c", 0, 0.2817, 0.25], ["Ni", "4a", 0, 0, 0], ["Ir", "4c", 0, 0.5992, 0.25]], "relaxed_in": "r²SCAN", "starting_structure": "a calculated one from the Alexandria database"}, "values": {"filled_shells": {"Ta 5d": {"electrons_per_atom": 3.9, "centre_eV": -3.2, "lower_mark_eV": -5.7, "upper_mark_eV": -0.7}, "Ni 3d": {"electrons_per_atom": 8.8, "centre_eV": -1.87, "lower_mark_eV": -4.1, "upper_mark_eV": -0.7}, "Ir 5d": {"electrons_per_atom": 7.9, "centre_eV": -3.82, "lower_mark_eV": -5.6, "upper_mark_eV": -1.4}}, "states_at_the_fermi_level_per_eV_per_atom": 0.53, "mean_states_per_eV_per_atom_in_ranges_from_the_fermi_level": {"−1.5 to 0 eV": 1.37, "−0.3 to 0 eV": 0.67, "0 to 0.3 eV": 0.53, "0 to 1.5 eV": 0.55}, "shares_at_the_fermi_level_percent": {"Ni 3d": 44, "Ta 5d": 30, "Ir 5d": 14, "the rest": 12}, "states_at_the_fermi_level_per_eV_per_atom_of_its_element": {"Ta 5d": 0.48, "Ni 3d": 0.7, "Ir 5d": 0.22}}, "ground_state": {"method": "r²SCAN", "program": "our DFT code", "energy_above_hull_meV_per_atom": 40, "magnetic_order": "none"}, "notes_on_the_results": {"notes": ["Within 1.5 eV of the Fermi level the density of states, per eV and atom and averaged over about 0.1 eV, is highest (2.47) at −1.25 eV. It stays above half of that from −2.33 to −0.88 eV, which reaches beyond those 1.5 eV. Within 1.5 eV of the Fermi level it is lowest (0.44) at +0.60 eV."]}, "run_times": {"this_property": ["Our DFT code, r²SCAN single point with density of states (6 atoms, 700 k-points, 4,046-point k-mesh for the density of states): 27 s on 16 vCPUs (Intel Xeon)."]}}